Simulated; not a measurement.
{"series": "The Σ3 (441)/(225)[1-10] asymmetric tilt boundary in bcc crystals", "what_changes": "the crystal", "about": "These values are gathered from the members' own records, and the series may have further members that aren't given here. A pair of members is compared in the methods that have both. The methods disagree on it if two put it in opposite orders, each by more than any stated margin, and it's otherwise too close to tell if one is within that margin. Signs are counted likewise. A percentage is null where the mean size is within the margin. Agreement between methods doesn't show that they're right.", "quantities": [{"quantity": "the boundary's energy, in J/m²", "methods_and_checks": ["DFT at 0 K in the DFT code, on the lowest form that a search with potentials found, but for any that was set aside. r²SCAN relaxed it, and PBEsol and RPBE are single points, scaled to their own bulk volumes. The parted faces keep the boundary's repeat, with no larger reconstruction, and may keep part of the boundary. This sort missed its lab check, of clean boundaries in metals. The median of three of our higher-energy boundaries stood for a polycrystal. The energies were measured hot, and ours are at 0 K. Works of separation are unchecked."], "members": [{"member": "Mo", "r²SCAN": 1.892, "PBEsol": 1.834, "RPBE": 1.677}, {"member": "Ta", "note": "A lower candidate was set aside, since its grains had distorted to their middles or its relaxation hadn't ended. The grains are distorted even in their middles (an atom's neighbours lie up to 0.31 Å from their places), so the two boundaries interact. ", "r²SCAN": 1.21, "PBEsol": 1.28, "RPBE": 1.112}, {"member": "W", "r²SCAN": 2.372, "PBEsol": 2.247, "RPBE": 2.087}], "agreement": {"margin": 0.02, "all methods": {"on_each_member's_sign": {"agree": 3, "disagree": 0}, "on_each_pair's_order": {"agree": 3, "disagree": 0}}, "PBEsol against r²SCAN": {"on_each_member's_sign": {"agree": 3, "disagree": 0}, "on_each_pair's_order": {"agree": 3, "disagree": 0}, "mean_difference": -0.0377, "mean_absolute_difference_as_percent_of_the_mean_size": 4.6, "mean_absolute_difference_in_changes_between_members_as_percent_of_their_mean_size": 16.8}, "RPBE against r²SCAN": {"on_each_member's_sign": {"agree": 3, "disagree": 0}, "on_each_pair's_order": {"agree": 3, "disagree": 0}, "mean_difference": -0.199, "mean_absolute_difference_as_percent_of_the_mean_size": 10.9, "mean_absolute_difference_in_changes_between_members_as_percent_of_their_mean_size": 16.1}}}, {"quantity": "the work of separation, in J/m²", "methods_and_checks": ["DFT at 0 K in the DFT code, on the lowest form that a search with potentials found, but for any that was set aside. r²SCAN relaxed it, and PBEsol and RPBE are single points, scaled to their own bulk volumes. The parted faces keep the boundary's repeat, with no larger reconstruction, and may keep part of the boundary. This sort missed its lab check, of clean boundaries in metals. The median of three of our higher-energy boundaries stood for a polycrystal. The energies were measured hot, and ours are at 0 K. Works of separation are unchecked."], "members": [{"member": "Mo", "r²SCAN": 4.75, "PBEsol": 5.06, "RPBE": 4.12}, {"member": "Ta", "note": "A lower candidate was set aside, since its grains had distorted to their middles or its relaxation hadn't ended. The grains are distorted even in their middles (an atom's neighbours lie up to 0.31 Å from their places), so the two boundaries interact. ", "r²SCAN": 4.57, "PBEsol": 4.61, "RPBE": 3.92}, {"member": "W", "r²SCAN": 5.33, "PBEsol": 5.54, "RPBE": 4.66}], "agreement": {"margin": 0.04, "all methods": {"on_each_member's_sign": {"agree": 3, "disagree": 0}, "on_each_pair's_order": {"agree": 3, "disagree": 0}}, "PBEsol against r²SCAN": {"on_each_member's_sign": {"agree": 3, "disagree": 0}, "on_each_pair's_order": {"agree": 3, "disagree": 0}, "mean_difference": 0.187, "mean_absolute_difference_as_percent_of_the_mean_size": 3.8, "mean_absolute_difference_in_changes_between_members_as_percent_of_their_mean_size": 35.5}, "RPBE against r²SCAN": {"on_each_member's_sign": {"agree": 3, "disagree": 0}, "on_each_pair's_order": {"agree": 3, "disagree": 0}, "mean_difference": -0.65, "mean_absolute_difference_as_percent_of_the_mean_size": 13.3, "mean_absolute_difference_in_changes_between_members_as_percent_of_their_mean_size": 5.3}}}, {"quantity": "the excess volume, in Å³/Å²", "methods_and_checks": ["DFT at 0 K in the DFT code, on the lowest form that a search with potentials found, but for any that was set aside. r²SCAN relaxed it, and PBEsol and RPBE are single points, scaled to their own bulk volumes. The parted faces keep the boundary's repeat, with no larger reconstruction, and may keep part of the boundary. This sort missed its lab check, of clean boundaries in metals. The median of three of our higher-energy boundaries stood for a polycrystal. The energies were measured hot, and ours are at 0 K. Works of separation are unchecked."], "members": [{"member": "Mo", "r²SCAN": 0.24}, {"member": "Ta", "note": "A lower candidate was set aside, since its grains had distorted to their middles or its relaxation hadn't ended. The grains are distorted even in their middles (an atom's neighbours lie up to 0.31 Å from their places), so the two boundaries interact. ", "r²SCAN": 0.23}, {"member": "W", "r²SCAN": 0.29}]}]}